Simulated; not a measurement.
{"compound": "Fe(tBu-amd)2", "formula": "C20H42FeN4", "g_per_mol": 394.4, "ligands_with_charges_guessed_from_their_bond_lengths": {"tBu-amd": "CC(C)(C)N=C(C)[N-]C(C)(C)C, bound by 2 N"}, "crystal": "The start is a measured structure (at 293 K, Booyong S. Lim et al., 2003, doi:10.1021/ic0345424; COD 4312581). As it's used here, it's in Aea2 and is made of molecules, with 2 C20H42FeN4 in a primitive cell.", "method": "Plane-wave PAW DFT in VASP 6.6.1, at 520 eV, without spin–orbit coupling. rev-vdW-DF2 relaxed the crystal, with its cell and in its starting symmetry unless a mode at Γ proved clearly unstable, and the free molecule. r²SCAN-D4, r²SCAN+rVV10 and, in all but the dearest crystals, PBE0-D4 are single points on those structures. The compound is taken to stay this crystal and to evaporate whole: melting, other crystal forms, the loss of a ligand and decomposition weren't calculated, so a value doesn't show that it can be sublimed. Each molecule is in a cube that keeps it over 9 Å from its images, with a dipole correction. The crystal's k-mesh is 2×2×1 for its energies, in a primitive cell of 8.8×8.8×14.8 Å, and repeats over at least 10.5 Å for its relaxation. PBE0's exact exchange is cut off at 7 Å in both phases. No larger or smaller molecule was tried in the vapour. Every method shares rev-vdW-DF2's harmonic vibrations. The crystal has no thermal expansion or disorder, which overstates the entropy of sublimation and the pressure. The gas is ideal, with one conformer and any mirror image. Above its melting point the real pressure is the liquid's, which is lower. The vibrations come from finite differences, of 0.007 Å in the gas and 0.015 Å in the crystal, in a cell of 268 atoms at one k-point, with Phonopy and no dipole–dipole correction. Imaginary modes count as real, and none as under 8 cm⁻¹. By our own approximation, each group that can turn has a weak further spring, so that its entropy tends to a free rotor's and doesn't grow without limit.", "known_errors": ["In a check against measurements, rev-vdW-DF2 met our marks for enthalpies and temperatures, but missed our mark for changes between like compounds. They're mostly halides, carbonyls, cyclopentadienyls and β-diketonates, with no amide or alkoxide. Some vibrations, single points and gases' shapes were redone after its first scores.", "On 69 measured crystals the enthalpy's mean error was 13% in rev-vdW-DF2, 13% in r²SCAN-D4, 19% in r²SCAN+rVV10 and 11% in PBE0-D4, with biases of +8%, +3%, +17% and +3%. Part of that is the measurements', as two of one compound differ by 13% on average, in the 39 that have several. In rev-vdW-DF2 the change between 92 like pairs was off by 14 kJ/mol (81% of its mean size), with the right sign in 40 of the 53 changes of 10 kJ/mol or more.", "On 29, the kelvins at which a measured pressure is reached were off by 8%, 12%, 8% and 12%, in that order of methods, and the pressures by a mean 1.0, 1.6, 1.0 and 1.7 powers of ten. For the 16 metal-organics, hypothetical packings included, log10 of the calculated pressure over the measured one averaged +1.2, +1.9, +0.1 and +2.4, and 9 M(acac)3's entropies of sublimation were 12 to 20% too high, which r²SCAN+rVV10's high enthalpies offset.", "Hypothetical packings were off by 24% in 25 enthalpies and 15% in 6 temperatures, in rev-vdW-DF2. The worst temperature, ZrBr4's, was off by -44%.", "A second DFT program, our DFT code, repeated 44 early crystals' static energies on the same structures. It differed by a mean 1.5% in r²SCAN+rVV10, but was always lower in rev-vdW-DF2: by 4 to 7% for compounds with carbon, and by up to 18% for halides.", "In small crystals, 680 eV (six tested) or finer grids (five) moved the static energies by 0.6% at most. Another 3 Å on the least vacuum and the mesh's least repeat (eleven) moved them by up to 0.3%, or 2% in SbI3. A larger cell for the vibrations moved six crystals' entropies by up to 1.6%, and their lowest optical modes by up to 7%, but in 39 whose first cell had forces of over 0.04 eV/Å it moved the entropy by up to 6%, and in 17 of those a low mode by 10 to 58%. ", "For a random 30 early molecules of over 35 atoms, a longer search of the gas's shapes, from another seed, gained at most 0.6 kJ/mol (0.3% of the static energy). "], "spin": {"net_unpaired_electrons": "4", "about": "The lowest that was found in r²SCAN, for the molecule in its starting shape. It's held in both phases, with the crystal's molecules parallel.", "others_in_kJ_per_mol_above_it": {"2": 84, "0": 234}}, "sublimation": [{"change": "Fe(tBu-amd)2, crystal → Fe(tBu-amd)2, gas", "static_energy_kJ_per_mol": {"rev-vdW-DF2": 130.7, "r²SCAN-D4": 120.3, "r²SCAN+rVV10": 141.0, "PBE0-D4": 109.1, "range": "31.9 kJ/mol, 25% of their mean size"}, "enthalpy_at_298_K_kJ_per_mol": {"rev-vdW-DF2": 125.1, "r²SCAN-D4": 114.7, "r²SCAN+rVV10": 135.4, "PBE0-D4": 103.5, "range": "31.9 kJ/mol, 27% of their mean size"}, "entropy_at_298_K_and_1_bar_J_per_mol_K": 287, "zero_point_change_kJ_per_mol": -5.8}], "vapour_pressure_over_the_crystal": {"°C": [25, 50, 100, 150], "log10_Pa": {"r²SCAN-D4": [-0.1, 1.5, 3.9, 5.8], "r²SCAN+rVV10": [-3.7, 1.0, 3.2], "PBE0-D4": [3.3, 5.5, 7.2]}, "K_at_which_it_is_133_Pa_(1_Torr)": {"rev-vdW-DF2": 366, "r²SCAN-D4": 335, "r²SCAN+rVV10": 396, "PBE0-D4": 302, "range": "94 K, 27% of their mean size"}}, "parts_of_the_first_static_energy_kJ_per_mol": {"parting_the_rigid_molecules_in_rev-vdW-DF2": 138.3, "their_relaxing_in_the_gas_in_rev-vdW-DF2": -7.6, "the_D4_term_of_r²SCAN-D4": 86.0, "the_D4_term_of_PBE0-D4": 135.1}, "in_rev-vdW-DF2": {"mean_bonds_Å": {"measured": {"Fe–N": 2.033}, "relaxed_crystal": {"Fe–N": 2.014}, "gas": {"Fe–N": 2.0}}, "crystal": {"density_g_per_cm3": 1.156, "short_contacts_between_molecules_Å": {"H···H": 2.14, "C···H": 2.84, "C···C": 3.61}, "lowest_optical_modes_at_Γ_cm-1": "36 39 42 45 49 55 55 57 63 64 65 67", "space_group": "Aea2", "hall_symbol": "A 2 -2ab", "cell_Å_and_degrees": [14.807, 13.521, 11.322, 90.0, 90.0, 90.0], "fractional_sites": "Fe 0.5000 0.0000 0.3780; N 0.6226 0.0500 0.3282; N 0.5298 0.1348 0.4420; C 0.7300 0.0905 0.1639; C 0.7831 0.9939 0.3424; C 0.6731 0.9205 0.2006; C 0.5419 0.2001 0.6468; C 0.4921 0.3132 0.4806; C 0.3947 0.1739 0.5479; C 0.6813 0.2147 0.4022; C 0.7022 0.0171 0.2610; C 0.4929 0.2061 0.5272; C 0.6121 0.1332 0.3917; H 0.7524 0.1619 0.1999; H 0.6727 0.1040 0.1041; H 0.7861 0.0599 0.1111; H 0.8119 0.0603 0.3839; H 0.8377 0.9583 0.2912; H 0.7621 0.9431 0.4133; H 0.6143 0.9341 0.1431; H 0.6530 0.8653 0.2671; H 0.7285 0.8900 0.1468; H 0.6130 0.2228 0.6407; H 0.5400 0.1234 0.6802; H 0.5088 0.2488 0.7119; H 0.5600 0.3419 0.4619; H 0.4614 0.3626 0.5471; H 0.4520 0.3179 0.3988; H 0.3557 0.1778 0.4651; H 0.3621 0.2217 0.6141; H 0.3929 0.0966 0.5792; H 0.6683 0.2717 0.3345; H 0.7501 0.1872 0.3890; H 0.6783 0.2511 0.4887"}, "gas": {"Fe(tBu-amd)2": {"search": "The learned potential OrbMol-v2 relaxed 32 shaken starts, with any groups turned, and no other isomer tried. DFT relaxed the shape that it has in the crystal's start, and the potential's lowest. They ended within 0.3 kJ/mol.", "ligand_atoms_at_bonding_distance": "Fe has 4 N", "dipole_D_in_r²SCAN": 0.02, "symmetry_within_0.3_Å": {"symmetry_number": 2, "is_chiral": true}, "lowest_modes_cm-1": "8 16 20 32 35 46 47 72 72 90 102 119", "structure_Å": "Fe -0.004 0.029 -0.018; N 1.580 0.455 -1.163; N 1.729 -0.026 0.980; N -1.780 0.875 0.345; N -1.537 -1.243 -0.199; C 2.705 2.098 -2.681; C 2.581 -0.369 -3.282; C 0.522 1.032 -3.228; C 2.938 -1.698 2.358; C 3.132 0.778 2.895; C 0.976 -0.423 3.215; C -3.424 2.668 -0.250; C -2.852 2.168 2.176; C -1.155 3.163 0.649; C -2.165 -3.429 0.795; C -2.815 -2.883 -1.601; C -0.428 -3.213 -0.979; C 3.922 0.442 -0.197; C -3.916 -0.483 0.222; C 1.886 0.799 -2.555; C 2.227 -0.331 2.325; C -2.335 2.179 0.724; C -1.776 -2.662 -0.484; C 2.421 0.282 -0.130; C -2.420 -0.286 0.133; H 3.738 1.985 -2.325; H 2.224 2.900 -2.098; H 2.750 2.418 -3.734; H 3.579 -0.585 -2.874; H 2.700 -0.141 -4.354; H 1.971 -1.281 -3.187; H -0.006 1.867 -2.741; H -0.107 0.133 -3.134; H 0.649 1.268 -4.297; H 3.855 -1.708 1.751; H 2.265 -2.477 1.967; H 3.217 -1.966 3.390; H 4.110 0.828 2.396; H 3.316 0.603 3.967; H 2.638 1.757 2.787; H 0.445 0.541 3.227; H 1.250 -0.691 4.247; H 0.284 -1.184 2.820; H -4.351 2.085 -0.178; H -3.054 2.604 -1.286; H -3.675 3.720 -0.040; H -3.717 1.502 2.310; H -3.159 3.180 2.485; H -2.054 1.825 2.852; H -0.759 3.206 -0.378; H -0.340 2.832 1.311; H -1.470 4.175 0.950; H -3.131 -3.098 1.204; H -1.397 -3.274 1.569; H -2.240 -4.509 0.591; H -3.837 -2.634 -1.286; H -2.813 -3.939 -1.916; H -2.562 -2.263 -2.476; H -0.120 -2.697 -1.902; H -0.498 -4.293 -1.183; H 0.354 -3.044 -0.221; H 4.202 1.478 0.052; H 4.305 0.223 -1.199; H 4.426 -0.220 0.516; H -4.377 -0.318 -0.765; H -4.372 0.221 0.926; H -4.167 -1.500 0.542"}}}, "doubts": ["Some of these results are doubtful; see the notes after them."], "notes_on_the_results": {"doubts": ["Free Fe(tBu-amd)2 has 1 mode under 15 cm⁻¹ in size. Unless it's only a group's turning, such a mode swings too far in the harmonic model, and each may overstate the pressure two to four times."]}, "run_times": ["r²SCAN single point on a molecule, to choose its spin, in VASP, 3 runs (67 atoms): 183 to 1,808 s each on 32 vCPUs (AMD EPYC, Intel Xeon).", "rev-vdW-DF2 relaxation of a crystal and its cell in VASP (134 atoms): 3,467 s on 16 vCPUs (AMD EPYC).", "rev-vdW-DF2 force constants of a crystal by finite differences in VASP, 13 runs (268 atoms): 2,447 to 5,197 s each on 32 vCPUs (AMD EPYC, Intel Xeon).", "phonons and free energies from the force constants, in Phonopy (134 atoms): 8 s on 4 vCPUs (AMD EPYC).", "single points on a crystal, up to r²SCAN+rVV10, in VASP (134 atoms): 1,215 s on 16 vCPUs (AMD EPYC).", "single points on a crystal, up to PBE0, in VASP (134 atoms): 4,579 s on 32 vCPUs (Intel Xeon).", "rev-vdW-DF2 single point on a molecule in its crystal's shape, in VASP (67 atoms): 3,346 s on 32 vCPUs (Intel Xeon).", "a search of a molecule's shapes, with the learned potential OrbMol-v2 (67 atoms): 211 s on 8 vCPUs (AMD EPYC).", "rev-vdW-DF2 relaxation of a molecule in VASP, 2 runs (67 atoms): 2,016 to 2,380 s each on 32 vCPUs (AMD EPYC).", "rev-vdW-DF2 force constants of a molecule by finite differences in VASP, 8 runs (67 atoms): 2,105 to 5,631 s each on 32 vCPUs (AMD EPYC, Intel Xeon).", "single points on a molecule, up to r²SCAN+rVV10, in VASP (67 atoms): 5,280 s on 32 vCPUs (AMD EPYC).", "single points on a molecule, up to PBE0, in VASP (67 atoms): 3,423 s on 32 vCPUs (AMD EPYC)."]}